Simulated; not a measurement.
{"subject": "Diffusion of one Pt adatom on Cu(110) under 1.5% of biaxial tension", "series": ["Adatoms on Cu(110) under 1.5% of biaxial tension, in which the adatom changes", "Pt adatoms on Cu(110), under strain, in which the biaxial strain changes"], "substrate": "The cell has Cu₈₄ and one adatom, in 10.22 × 10.84 Å at 90°, and is 23.1 Å high. It was cut from the fcc crystal (a = 3.561 Å in r²SCAN+rVV10), with close-packed rows along x, and its lowest 36 atoms are held. The clean slab was relaxed in each semilocal method, also from one random shake, which found nothing lower by over 0.02 eV. No other reconstruction was tried, whatever the real face does.", "method": {"r²SCAN+rVV10": "Plane-wave PAW in the DFT code, with a cutoff of 570 eV (the middle of a smooth one), 3 × 3 k-points centred on Γ, Gaussian smearing of 0.15 eV extrapolated to zero, and a dipole correction. Sites and saddles were run without spin, unless a test of each found a lower magnetic state. Each site and saddle is converged to 0.03 eV/Å on DFT's own forces, and each saddle's DFT curvature along its path is negative or nearly zero, unless a doubt says otherwise. Forces had an SCF tolerance of 1e-6 eV an atom, which is looser than the default. Each energy had the default, and the program's search for lower electronic states.", "PBEsol": "Converged in the same way at its own lattice constant (+0.1%), with a cutoff of 420 eV. Its points began at r²SCAN+rVV10's, and it had no search of its own for other sites or paths.", "RPBE": "Converged in the same way at its own lattice constant (+3.2%), with a cutoff of 420 eV. Its points began at r²SCAN+rVV10's, and it had no search of its own for other sites or paths.", "search": "The learned potential PET-MAD-S v1.6.0, corrected to this case's 17 r²SCAN+rVV10 points, proposed the structures. From 7 unlike places it found 1 site and traced 2 paths between sites, and 2 exchanges with one surface atom, of which DFT followed the lowest if it came within about 0.6 eV of the hops. Every energy here is DFT's, but which sites a saddle joins, and the stability of each point in other directions, rest on that corrected potential.", "left_out": "The energies have no zero-point or thermal part, and no spin–orbit coupling. The cell is neutral, and the surface has no defects but those named."}, "known_errors": ["No measurement on a strained, capped, alloyed or partly covered metal was compared. Against 87 measured barriers on flat faces, mostly of metals, r²SCAN+rVV10's median error is 26% (0.08 eV), more often too high than too low, which misses our mark of 20%. Between cases that share an adatom or a substrate and differ by over 0.1 eV, it has the right order in 169 of 186 pairs, with a mean error of 47% of the mean difference. The measurements have errors too, and those of different laboratories sometimes differ severalfold. On the 67 that all three have, the median errors are 25% in r²SCAN+rVV10, 26% in PBEsol and 19% in RPBE.", "Against 26 measured adsorption energies of metal atoms, nearly all on metals, r²SCAN+rVV10's median error is 26% (0.53 eV; always guessing the measured median gives 15%), and it binds too strongly in 21. That misses our mark of 10%.", "A harder search from other starts, begun on another potential, was made for 24 random cases of this sort. It changed none of 31 barriers by over 0.03 eV, and 2 more had a value in only one of the searches. Rearranged structures are only met by chance, and it met one over 0.1 eV below the usual search's lowest in 1 of those cases. In one its lowest site was 1.6 eV (20%) higher.", "In 15 random cases on flat metals, two more layers with a finer k-mesh and more vacuum changed barriers by a mean of 0.01 eV (2% of their mean size) and at most 0.03 eV, and adsorption energies by a mean of 0.04 eV (1% or less of their mean size) and at most 0.14 eV. In 1 case the larger cell gave no barrier. In one more the two cells' lowest sites were unlike structures, 2.8 eV apart.", "In 11 random cases on flat metals, a wider cell changed barriers by a mean of 0.01 eV (3% of their mean size) and at most 0.07 eV, and adsorption energies by a mean of 0.04 eV (1% of their mean size) and at most 0.11 eV. In one more the two cells' lowest sites were unlike structures, 1.1 eV apart."], "meanings": "An adsorption energy is from the clean slab and the free atom, and is negative where the atom binds. A barrier for hopping is the highest saddle on the lowest route that was found from the adatom's lowest site to a copy of it, less that site's energy. A structure counts as rearranged, and not as a site, if an atom of the slab has left its place, or if the adatom lies over 2 Å below where it would touch the slab from above (by covalent radii). In an exchange the adatom takes a surface atom's place, and that atom becomes the adatom. Its barrier also counts from the lowest site.", "energies_eV": {"barrier for hopping, in the easiest direction": {"r²SCAN+rVV10": 0.503, "PBEsol": 0.51, "RPBE": 0.446}, "barrier for hopping, in any other direction": {"r²SCAN+rVV10": 2.051, "PBEsol": 2.054, "RPBE": 1.683}, "barrier for exchange with a surface atom": {"r²SCAN+rVV10": 0.359, "PBEsol": 0.37, "RPBE": 0.328}, "adsorption energy": {"r²SCAN+rVV10": -5.84, "PBEsol": -6.038, "RPBE": -4.736}}, "agreement_between_methods": ["The barrier for hopping spans 0.064 eV among these 3 methods, or 13% of their mean size.", "The adsorption energy spans 1.302 eV among these 3 methods, or 24% of their mean size.", "Of the easiest hop and exchange, exchange is lower in r²SCAN+rVV10, PBEsol and RPBE.", "They agree on the sign of each energy that more than one of them gives."], "rates_per_second": {"about": "At 25, 100, 250 and 400 °C, for crossing one copy of that saddle from the site that its barrier counts from, by transition-state theory with no tunnelling or recrossing. Every method takes r²SCAN+rVV10's prefactors, which treat the adatom alone, on a held slab, as a quantum harmonic oscillator. The prefactors haven't been checked against measurements, and an error of 0.1 eV in a barrier changes a rate 49-fold at 25 °C and 5.6-fold at 400 °C.", "hopping, in the easiest direction": {"prefactor": "1.8e12, 1.8e12, 1.8e12, 1.8e12 (from vibrations of 2.1, 3.2 and 3.8 THz at the site, and 3.7 and 3.8 THz across the saddle)", "r²SCAN+rVV10": "5.7e3, 2.9e5, 2.6e7, 3.1e8", "PBEsol": "4.3e3, 2.3e5, 2.2e7, 2.7e8", "RPBE": "5.2e4, 1.7e6, 9.1e7, 8.2e8", "fastest_over_slowest": "12, 7.3, 4.1, 3"}, "hopping, in any other direction": {"prefactor": "1.9e12, 1.9e12, 1.9e12, 1.9e12 (from vibrations of 2.1, 3.2 and 3.8 THz at the site, and 3.3 and 4.0 THz across the saddle)", "r²SCAN+rVV10": "4.1e-23, 3.8e-16, 3.3e-8, 8.3e-4", "PBEsol": "3.6e-23, 3.4e-16, 3.1e-8, 7.9e-4", "RPBE": "6.7e-17, 3.5e-11, 1.2e-4, 4.7e-1", "fastest_over_slowest": "1.9e6, 1.0e5, 3.8e3, 6.0e2"}, "exchange with a surface atom": {"prefactor": "1.8e12, 1.8e12, 1.8e12, 1.8e12 (assumed to be that for hopping in the easiest direction, so these rates may be tenfold off or more)", "r²SCAN+rVV10": "1.5e6, 2.5e7, 6.3e8, 3.7e9", "PBEsol": "1.0e6, 1.8e7, 4.9e8, 3.1e9", "RPBE": "5.1e6, 6.7e7, 1.2e9, 6.3e9", "fastest_over_slowest": "5.1, 3.7, 2.5, 2.1"}}, "routes_in_r²SCAN+rVV10": {"barrier for hopping, in the easiest direction": "The route runs along the close-packed rows. On the corrected potential the route has 1 move, of 2.6 Å, and advances by (-2.6, 0.0) Å.", "barrier for hopping, in any other direction": "The route runs across the close-packed rows. On the corrected potential the route has 1 move, of 3.6 Å, and advances by (0.0, -3.6) Å.", "barrier for exchange with a surface atom": "On the corrected potential the Cu atom that is pushed out ends 4.5 Å from where the adatom was, across the close-packed rows."}, "sites_and_saddles_in_r²SCAN+rVV10": {"lowest site": {"place": "a hollow of the trough", "nearest_neighbours_A": "1 Cu at 2.43, 4 Cu at 2.51", "height_over_the_clean_slab's_outermost_atom_A": 1.2, "most_displaced_atom_of_the_slab": "Cu, by 0.13 Å", "adatom's_Bader_charge_e": -0.6, "adatom's_Hirshfeld_moment_muB": 0.0, "change_in_the_work_function_eV": 0.09, "atoms_around_the_adatom_A": "Pt 0.00 0.00 0.00; Cu 0.00 0.00 -2.43; Cu -1.29 1.82 -1.15; Cu 1.29 1.82 -1.15; Cu 1.29 -1.82 -1.15; Cu -1.30 -1.82 -1.15; Cu 2.56 0.00 -2.29; Cu -2.57 0.00 -2.30"}, "saddle of the hop in the easiest direction": {"energy_over_the_lowest_site_eV": 0.503, "place": "a long bridge, in the trough", "nearest_neighbours_A": "2 Cu at 2.39, 2 Cu at 2.55", "height_over_the_clean_slab's_outermost_atom_A": 1.14, "most_displaced_atom_of_the_slab": "Cu, by 0.29 Å", "adatom's_Bader_charge_e": -0.59, "adatom's_Hirshfeld_moment_muB": 0.0, "change_in_the_work_function_eV": 0.06, "adatom's_rough_share_of_the_motion_along_the_path": 0.8, "atoms_around_the_adatom_A": "Pt 0.00 0.00 0.00; Cu 0.00 -2.09 -1.15; Cu 0.00 2.09 -1.15; Cu 1.25 0.00 -2.22; Cu -1.25 0.00 -2.22; Cu 2.51 -1.80 -1.08; Cu -2.51 -1.80 -1.08; Cu 2.51 1.80 -1.09; Cu -2.51 1.80 -1.08; Cu 0.00 -1.83 -3.55; Cu 0.00 1.83 -3.55"}, "saddle of the hop in another direction": {"energy_over_the_lowest_site_eV": 2.051, "place": "a short bridge, on a row", "nearest_neighbours_A": "2 Cu at 2.32", "height_over_the_clean_slab's_outermost_atom_A": 1.71, "most_displaced_atom_of_the_slab": "Cu, by 0.26 Å", "adatom's_Bader_charge_e": -0.49, "adatom's_Hirshfeld_moment_muB": 0.0, "change_in_the_work_function_eV": 0.1, "adatom's_rough_share_of_the_motion_along_the_path": 0.93, "atoms_around_the_adatom_A": "Pt 0.00 0.00 0.00; Cu 1.53 0.00 -1.74; Cu -1.53 0.00 -1.74; Cu 0.00 -1.74 -2.72; Cu 0.00 1.74 -2.72; Cu 1.28 -3.60 -1.69; Cu -1.28 3.60 -1.69; Cu 1.28 3.60 -1.69; Cu -1.28 -3.60 -1.69"}, "saddle of the exchange": {"energy_over_the_lowest_site_eV": 0.359, "nearest_neighbours_A": "1 Cu at 2.40, 1 Cu at 2.45, 1 Cu at 2.48, 1 Cu at 2.56, 1 Cu at 2.60", "height_over_the_clean_slab's_outermost_atom_A": 0.91, "most_displaced_atom_of_the_slab": "Cu, by 1.00 Å, with its neighbours 1 Cu at 2.34, 1 Cu at 2.37, 1 Pt at 2.45, 1 Cu at 2.58, 2 Cu at 2.68 Å", "adatom's_Bader_charge_e": -0.64, "adatom's_Hirshfeld_moment_muB": 0.0, "change_in_the_work_function_eV": 0.13, "adatom's_rough_share_of_the_motion_along_the_path": 0.44, "atoms_around_the_adatom_A": "Pt 0.00 0.00 0.00; Cu 0.85 0.37 -2.21; Cu -0.53 -2.35 -0.43; Cu -0.52 2.27 -0.87; Cu 1.95 -1.42 -0.86; Cu -1.69 0.33 -1.94; Cu 2.00 2.05 -0.85; Cu -2.93 -1.52 -0.86; Cu -0.46 -1.50 -3.25; Cu -3.04 2.17 -0.88; Cu 3.38 0.32 -2.02; Cu -0.47 2.18 -3.31; Cu 0.86 -3.32 -2.09; Cu 2.10 -1.48 -3.32"}, "end of the exchange": {"nearest_neighbours_A": "1 Cu at 2.51, 1 Cu at 2.53, 3 Cu at 2.55, 1 Cu at 2.56, 1 Cu at 2.59, 1 Cu at 2.60", "height_over_the_clean_slab's_outermost_atom_A": 0.1, "most_displaced_atom_of_the_slab": "Cu, by 2.55 Å, with its neighbours 1 Cu at 2.34, 1 Cu at 2.43, 2 Cu at 2.48, 1 Pt at 2.51 Å", "place": "in the place of the atom that it pushed out", "adatom's_Bader_charge_e": -0.67, "adatom's_Hirshfeld_moment_muB": 0.0, "change_in_the_work_function_eV": 0.03, "atoms_around_the_adatom_A": "Pt 0.00 0.00 0.00; Cu -1.36 -1.85 1.03; Cu 0.00 0.01 -2.53; Cu 1.30 -1.83 -1.20; Cu -1.29 1.83 -1.21; Cu 1.29 1.84 -1.21; Cu 2.56 0.01 -0.06; Cu -2.59 0.02 -0.04; Cu -1.30 -1.83 -1.31; Cu 2.56 0.01 -2.49; Cu -2.58 0.02 -2.50; Cu -0.03 -3.63 -0.06; Cu -0.01 3.63 -0.09"}}, "clean_surface": {"work_function_eV": {"r²SCAN+rVV10": 4.48, "PBEsol": 4.52, "RPBE": 4.22}, "top_layer's_d_band_centre_from_the_Fermi_level_eV": {"r²SCAN+rVV10": {"Cu": -2.39}}}, "free_atom": {"moment_muB": {"r²SCAN+rVV10": 2.0, "PBEsol": 2.0, "RPBE": 2.0}, "has_fractional_occupations_in": ["PBEsol"]}, "run_times": ["r²SCAN+rVV10 relaxation of a bulk metal in the DFT code (1 atoms): 8 s on 8 vCPUs (AMD EPYC).", "r²SCAN+rVV10 relaxation of a clean slab (84 atoms): 419 s on 16 vCPUs (AMD EPYC).", "search for sites and paths on the learned potential PET-MAD-S v1.6.0 (85 atoms): 218 s on 8 vCPUs (AMD EPYC).", "r²SCAN+rVV10 single points that steer the search in the DFT code, 4 runs (85 atoms): 16 to 25 s each on one H100.", "search for sites and paths on the learned potential PET-MAD-S v1.6.0, corrected to the DFT points so far, 3 runs (85 atoms): 166 to 384 s each on 8 vCPUs (AMD EPYC, Intel Xeon).", "r²SCAN+rVV10 points that settle a minimum, and its search for lower states, in the DFT code, 2 runs (85 atoms): 46 to 47 s each on one H100.", "r²SCAN+rVV10 points that settle a saddle, and its search for lower states, in the DFT code, 4 runs (85 atoms): 51 to 56 s each on one H100.", "r²SCAN+rVV10 single point of a clean slab, with the search for lower states, in the DFT code (84 atoms): 1,222 s on 16 vCPUs (Intel Xeon).", "r²SCAN+rVV10 states of a free atom in the DFT code (1 atoms): 323 s on 8 vCPUs (AMD EPYC).", "r²SCAN+rVV10 single points for the adatom's vibrations in the DFT code, 3 runs (85 atoms): 27 to 31 s each on one H100.", "PBEsol relaxation of a bulk metal in the DFT code (1 atoms): 7 s on 8 vCPUs (AMD EPYC).", "PBEsol relaxation of a clean slab, 2 runs (84 atoms): 74 to 905 s each on 16 vCPUs (Intel Xeon).", "PBEsol single point of a clean slab, with the search for lower states, in the DFT code (84 atoms): 479 s on 16 vCPUs (AMD EPYC).", "PBEsol states of a free atom in the DFT code (1 atoms): 16 s on 8 vCPUs (AMD EPYC).", "PBEsol points that settle a minimum, and its search for lower states, in the DFT code (85 atoms): 44 s on one H100.", "PBEsol points that settle a saddle, and its search for lower states, in the DFT code, 3 runs (85 atoms): 33 to 34 s each on one H100.", "RPBE relaxation of a bulk metal in the DFT code (1 atoms): 6 s on 8 vCPUs (AMD EPYC).", "RPBE relaxation of a clean slab, 2 runs (84 atoms): 24 to 613 s each on 16 vCPUs (Intel Xeon).", "RPBE single point of a clean slab, with the search for lower states, in the DFT code (84 atoms): 561 s on 16 vCPUs (Intel Xeon).", "RPBE states of a free atom in the DFT code (1 atoms): 24 s on 8 vCPUs (AMD EPYC).", "RPBE points that settle a minimum, and its search for lower states, in the DFT code (85 atoms): 36 s on one H100.", "RPBE points that settle a saddle, and its search for lower states, in the DFT code, 3 runs (85 atoms): 31 to 43 s each on one H100."]}